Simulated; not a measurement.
{"formula": "NaAg2Br3", "space_group": "I4/mmm", "property": "electric field gradients and quadrupole couplings", "method": {"name": "r²SCAN+rVV10", "program": "dft", "known_error": "In our tests on 74 crystals, 83 quadrupole couplings of various elements lay typically 10% from the measured ones, and within 25% four times in five, though small ones can be far off."}, "notes": ["The gradients are for atoms at rest. Vzz is the tensor's principal value of largest size. A coupling is the size of eQVzz/h, for the isotope's tabulated quadrupole moment Q (Stone, IAEA, INDC(NDS)-0833, 2021). A site's number counts its element's sites in the structure's order.", "The remaining notes are on the crystal's structure and ground state.", "r²SCAN+rVV10 puts Cu's and Ag's filled d levels too high, so such a compound's gap is typically 1 to 2 eV too narrow, and can close."], "structure": {"cell": {"a": 4.085, "c": 17.342}, "sites": [["Na", "2a", 0, 0, 0], ["Ag", "4e", 0, 0, 0.3341], ["Br", "2b", 0, 0, 0.5], ["Br", "4e", 0, 0, 0.169]], "relaxed_in": "r²SCAN+rVV10", "starting_structure": "a calculated one from the Alexandria database"}, "values": {"sites": {"Na": {"Vzz_1e21_V_per_m2": 0.148, "asymmetry": 0.0, "isotope": "23Na", "quadrupole_coupling_size_MHz": 0.373, "highest_NQR_line_MHz": 0.186}, "Ag": {"Vzz_1e21_V_per_m2": -0.42, "asymmetry": 0.0}, "Br1": {"Vzz_1e21_V_per_m2": 11.5, "asymmetry": 0.0, "Vzz_axis": "along c (towards a neighbouring Ag)", "isotope": "79Br", "quadrupole_coupling_size_MHz": 85.5, "highest_NQR_line_MHz": 42.8}, "Br2": {"Vzz_1e21_V_per_m2": -5.14, "asymmetry": 0.0, "Vzz_axis": "along c (along its bonds to Ag and Na)", "isotope": "79Br", "quadrupole_coupling_size_MHz": 38.4, "highest_NQR_line_MHz": 19.2}}}, "ground_state": {"method": "r²SCAN+rVV10", "program": "dft", "energy_above_hull_meV_per_atom": 7, "magnetic_order": "none"}, "notes_on_the_results": {"notes": ["By Löwdin's projections, Br1's p orbital along the axis of Vzz holds 1.84 electrons, and the two across it 1.92 each on average; Br2's p orbital along the axis of Vzz holds 1.88 electrons, and the two across it 1.85 each on average. These counts move charge from anions to cations, so they compare only between sites with like neighbours, and to about 0.03 electron. In our tests an imbalance of under 0.2 electron followed the gradient poorly.", "The remaining notes are on the crystal's structure and ground state.", "The crystal's relaxation began in space group Imm2 with 6 atoms in the primitive cell, and ended within 0.03 Å of the higher symmetry of space group I4/mmm."]}, "run_times": {"this_property": ["r²SCAN+rVV10 single point with electric field gradients (6 atoms, 243 k-points): 15 s on 4 vCPUs (Intel Xeon).", "r²SCAN+rVV10 single point (6 atoms, 243 k-points): 26 s on 4 vCPUs (Intel Xeon).", "Together these used 2.7 vCPU-minutes."]}}